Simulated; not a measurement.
{"formula": "HoCoO3", "space_group": "Pnma", "property": "the f ion's valence, multiplet and levels, and the gap that they leave", "method": {"name": "the Hubbard-I limit, starting from the crystal as relaxed in r²SCAN+U (U = 2.3 eV on Co)", "program": "Elk 10.2.4; Quantum ESPRESSO 7.5 for the free ion's tabulated level and orbital", "run_in": "PBEsol", "as_run": ["Hubbard-I limit, from all-electron PBEsol without spin in Elk, with Ho's 4f electrons held in its core. The model omits their mixing with the bands, and their crystal field. The count is changed on every Ho at once, so a dilute one's levels may differ."], "by_quantity": ["effective moment of the f ion: the free ion's multiplets, at 300 K", "position of the lowest empty 4f level, valence of the f ion: Hubbard-I limit"], "in_general": "All-electron PBEsol holds the f electrons in the core. Half an electron more or fewer gives the energy to gain or lose one. The free ion's multiplets are added, scaled to the lanthanides' measured spectra and ionisation energies (NIST). Mixing, crystal field and relaxation are left out. The loss energy is within 0.4 eV of EuO's and Ce₂O₃'s measured gaps, the gain energy 1 eV under Eu₂O₃'s (arXiv:1203.6771, cond-mat/0503667). Elk gives the crystal's levels, Quantum ESPRESSO the free ion's level and orbital, and TRIQS its multiplets. Our own scripts integrate the orbital's repulsion, add these up and choose the valence.", "caveats": ["PBEsol puts the filled bands too high.", "The f level, and any gap that it sets, moves by about 0.3 eV with the size of the sphere in which the f electrons are held.", "Our PAW files hold the 4f electrons of Ho in the core, as those of a trivalent ion, so its 4f moments and levels are left out unless a method treats that shell by name."]}, "notes": ["Hubbard-I limit, from all-electron PBEsol without spin in Elk, with Ho's 4f electrons held in its core. The model omits their mixing with the bands, and their crystal field. The count is changed on every Ho at once, so a dilute one's levels may differ."], "structure": {"cell": {"a": 5.403, "b": 7.334, "c": 5.105}, "sites": [["Ho", "4c", 0.0714, 0.25, 0.4805], ["Co", "4a", 0, 0, 0], ["O", "4c", 0.4725, 0.25, 0.6], ["O", "8d", 0.1991, 0.5503, 0.6935]], "relaxed_in": "r²SCAN+U (U = 2.3 eV on Co)", "starting_structure": "a measured one from the Crystallography Open Database"}, "values": {"f_ion's_valence_in_the_Hubbard-I_limit": 3, "energy_to_lift_an_f_electron_into_the_empty_bands_in_the_Hubbard-I_limit_in_eV": 5.4, "energy_to_bring_an_electron_from_the_filled_bands_into_the_f_shell_in_the_Hubbard-I_limit_in_eV": 5.0, "gap_in_the_Hubbard-I_limit_where_it_is_zero_or_a_4f_level_sets_it_in_eV": null, "PBEsol_gap_of_the_bands_other_than_f_at_the_valence_in_the_Hubbard-I_limit_in_eV": 0.3, "free_f_ion's_effective_moment_at_300_K_in_μB": 10.5}, "notes_on_the_results": {"notes": ["Ho is trivalent here, with ten 4f electrons. For each Ho, it would cost 5.4 eV to lift one into the empty bands and 5.0 eV to bring one in from the filled bands.", "With trivalent Ho, the other bands have a gap of 0.3 eV, which PBEsol usually makes 1 to 2 eV too small. PBEsol puts the filled bands too high. With Eu³⁺ filling the cells of 15 hosts, the cost of gaining an electron came out 0.2 to 2 eV under the peak of its charge-transfer absorption in them (Dorenbos, J. Mater. Chem. C 11, 8129, 2023), and least so beside Ti, V or S. The 4f levels lie outside that gap, though they may lie just inside the true one.", "Before rounding, the two costs add up to 10.5 eV. Of that, 0.3 eV is the bands' gap, and +0.5 eV comes from Hund's rules and spin–orbit coupling. The other 9.7 eV is mostly the screened repulsion U between evenly spread 4f electrons, and partly the Fermi level's shift as the other bands fill or empty.", "The free ion's ground multiplet is ⁵I8, with g = 1.24 and a saturated moment of 9.9 μB, and the next lies 637 meV higher. Its effective moment at 300 K is 10.5 μB.", "Leaving the ion in an excited multiplet gives further strong peaks, which cost up to 3.0 eV more in photoemission (for the strongest peak), and up to 3.0 eV more in inverse photoemission."]}, "run_times": {"this_calculation": ["Elk, PBEsol all-electron ground state with f electrons in the core, 3 runs (20 atoms): 9.2 to 31 min each on 16 vCPUs, summing to 52 min."]}}